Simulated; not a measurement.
{"formula": "YIr3B2", "space_group": "P6/mmm", "property": "relaxed structure and formation energy", "method": {"name": "r²SCAN", "program": "our DFT code", "known_error": "On alloys and other crystals with few anions or none in our tests, it missed measured formation enthalpies by 0.05 eV per atom and volumes by 1.5% on average."}, "notes": ["The values with spin–orbit coupling rest on a further run, with no atom moved. All the others leave it out. In our tests on six compounds, our DFT code and VASP differed by 0.01 eV per atom on average in the coupling's effect on the formation energy.", "The hull is built from a list of measured and predicted phases of these elements, in the same method. Most of those were relaxed by a learned potential and then loosely by DFT, which in a few left the potential's cell as it was.", "In our tests the cohesive energies of 22 transition metals missed by 0.4 eV per atom on average, and a compound carries its elements' errors in proportion.", "The states at the Fermi level are averaged over about 0.1 eV.", "The formation energy is relative to hcp Y (ferromagnetic in r²SCAN, unlike the real metal; the moments lower it by about 40 meV per atom), fcc Ir and α-rhombohedral B.", "Our list of phases has no other structure of this formula, so none was compared."], "values": {"formation_energy_eV_per_atom": -0.755, "energy_above_hull_meV_per_atom": 13, "cohesive_energy_eV_per_atom": 7.07, "band_gap_eV": 0.0, "states_at_fermi_level_per_eV_per_atom": 0.3, "unenhanced_sommerfeld_coefficient_mJ_per_K2_per_mol_of_atoms": 0.71, "density_g_per_cm3": 14.23, "volume_Å3_per_atom": 13.37, "magnetic_order": "none", "formation_energy_with_spin_orbit_eV_per_atom": -0.735, "band_gap_with_spin_orbit_eV": 0.0, "states_at_fermi_level_with_spin_orbit_per_eV_per_atom": 0.32, "dimensions_of_bonding": 3, "is_polar": false, "nearest_neighbours_Å": {"Ir–B": 2.22, "Y–Y": 3.12}, "neighbours": {"Y": "2 Y at 3.12 Å, 12 Ir at 3.14 Å and 6 B at 3.14 Å", "Ir": "4 B at 2.22 Å, 4 Ir at 2.72 Å and 4 Y at 3.14 Å [2 more Ir at 3.12 Å]", "B": "6 Ir at 2.22 Å and 3 Y at 3.14 Å"}, "lowest_mixture_of_other_formulas": [{"formula": "Y3Ir8B6", "space_group": "Fmmm", "share_of_atoms": 0.567, "formation_energy_eV_per_atom": -0.811, "structure_is_by_analogy": true}, {"formula": "Y2Ir9B6", "space_group": "P6/mmm", "share_of_atoms": 0.283, "formation_energy_eV_per_atom": -0.657, "structure_is_from": "OQMD"}, {"formula": "Y2Ir5B2", "space_group": "R-3m", "share_of_atoms": 0.15, "formation_energy_eV_per_atom": -0.815, "structure_is_by_analogy": true}], "energy_above_that_mixture_meV_per_atom": 13}, "measured": ["Measured at an unlisted temperature, in space group C2/m: a = 5.432 Å, b = 9.398 Å, c = 3.099 Å and β = 90.38° (Sologub et al., Journal of Alloys and Compounds, 2004; COD 1510727). The relaxed volume is 1.4% larger. The relaxed crystal is more symmetric than the measured one: its cell's shape differs by strains of up to 0.5%, and its atoms are displaced by up to 0.01 Å.", "Measured on YB2Ir3 (C2/m): volume 13.18 Å³/atom (diffraction)."], "structure": {"cell": {"a": 5.444, "c": 3.125}, "sites": [["Y", "1a", 0, 0, 0], ["Ir", "3g", 0.5, 0, 0.5], ["B", "2c", "1/3", "2/3", 0]], "relaxed_in": "r²SCAN", "before_relaxation": {"source": "a measured one from the Crystallography Open Database", "space_group": "C2/m", "cell": {"a": 5.432, "b": 9.398, "c": 3.099, "beta": 90.38}, "sites": [["Y", "2a", 0, 0, 0], ["Ir", "2d", 0, 0.5, 0.5], ["Ir", "4f", 0.25, 0.25, 0.5], ["B", "4g", 0, 0.332, 0]]}}, "notes_on_the_results": {"notes": ["DFT reaches this structure both by itself and after a learned potential has taken the relaxation's first steps. No distortion of lower symmetry was looked for, except any that an order of spins or orbitals brings, so the crystal may be unstable against one.", "The crystal's relaxation began in space group C2/m with 6 atoms in the primitive cell, and ended within 0.03 Å of the higher symmetry of space group P6/mmm.", "The relaxed crystal is itself among the listed phases, one from the Materials Project, and the Materials Project or the COD lists a sample in its space group.", "No lower state came from starting with parallel spins."]}, "run_times": {"relaxation_and_ground_state": ["Our DFT code, r²SCAN single point, 5 runs (6 atoms): from 3 s (384 k-points, light settings) to 18 s (384 k-points, spin-polarised, light settings) on 4 vCPUs, summing to 62 s.", "Our DFT code, r²SCAN relaxation, 3 runs (6 atoms): from 25 s (1,080 k-points, 6 steps) to 3.6 min (480 k-points, spin-polarised, 13 steps) on 16 vCPUs, summing to 5.3 min.", "Our DFT code, r²SCAN relaxation (6 atoms, 200 k-points, 5 steps): 30 s on 4 vCPUs (Intel Xeon).", "Our DFT code, r²SCAN single point with band energies (6 atoms, 540 k-points, bands at 429 k-points): 4 s on 16 vCPUs (AMD EPYC).", "Our DFT code, r²SCAN single point with density of states (6 atoms, 243 k-points, 1,944-point k-mesh for the density of states): 8 s on 4 vCPUs (AMD EPYC).", "Our DFT code, r²SCAN+SOC single point with density of states (6 atoms, 243 k-points, 1,944-point k-mesh for the density of states): 21 s on 16 vCPUs (AMD EPYC).", "Together these used 98 vCPU-minutes."]}}